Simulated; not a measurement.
{"formula": "Fe5As", "space_group": "Cmmm", "property": "electric field gradients and quadrupole couplings", "method": {"name": "r²SCAN", "program": "dft", "known_error": "In our tests on 74 crystals, none a known magnet or with a U, 83 quadrupole couplings lay typically 10% from the measured ones, but small ones can be far off, and in four salts with nearly degenerate d orbitals Fe's Mössbauer splittings were mostly 1.6 to 3 times too large."}, "notes": ["The gradients are for atoms at rest. Vzz is the tensor's principal value of largest size. A coupling is the size of eQVzz/h, for the isotope's tabulated quadrupole moment Q (Stone, IAEA, INDC(NDS)-0833, 2021). A site's number counts its element's sites in the structure's order.", "The gradients are those of the magnetic state, whose order, uneven filling of the orbitals or slight distortion can give a site a gradient or an asymmetry that the structure's symmetry forbids. Where it makes a site's atoms differ, the largest is given. An NQR line leaves out the hyperfine field of that order, which would split it.", "The remaining notes are on the crystal's structure and ground state.", "r²SCAN puts the magnetic metals Cr, Fe and Co too low in energy beside many of their compounds, so one that has been made can seem unstable, most of all where that element is among its competing phases.", "r²SCAN can give a metal moments that are too large, or that the real one lacks, and can choose the wrong order."], "caution": "Some of these results are doubtful; see the notes after them.", "values": {"sites": {"Fe1": {"Vzz_1e21_V_per_m2": -6.64, "asymmetry": 0.19}, "Fe2": {"Vzz_1e21_V_per_m2": -2.99, "asymmetry": 0.08}, "Fe3": {"Vzz_1e21_V_per_m2": -4.12, "asymmetry": 0.13}, "As": {"Vzz_1e21_V_per_m2": 1.8, "asymmetry": 0.49, "Vzz_axis": "along b", "isotope": "75As", "quadrupole_coupling_size_MHz": 13.5, "highest_NQR_line_MHz": 7.03}}}, "structure": {"cell": {"a": 3.179, "b": 11.742, "c": 3.953}, "sites": [["Fe", "2a", 0, 0, 0], ["Fe", "4i", 0, 0.3336, 0], ["Fe", "4j", 0, 0.1684, 0.5], ["As", "2c", 0.5, 0, 0.5]], "relaxed_in": "r²SCAN", "starting_structure": "a calculated one from the Alexandria database"}, "ground_state": {"method": "r²SCAN", "program": "dft", "energy_above_hull_meV_per_atom": 40, "magnetic_order": "ferromagnetic"}, "notes_on_the_results": {"notes": ["By Löwdin's projections, As's p orbital along the axis of Vzz holds 1.34 electrons, and the two across it 1.32 each on average. These counts move charge from anions to cations, so they compare only between sites with like neighbours, and to about 0.03 electron. In our tests an imbalance of under 0.2 electron followed the gradient poorly.", "At Fe1, Fe2 and Fe3, a coarser mesh of k-points may change the gradient by up to a quarter, or by 0.04 × 10²¹ V/m² where it is small."]}, "run_times": {"this_property": ["r²SCAN single point with electric field gradients, 2 runs (6 atoms, spin-polarised): 51 s (5,346 k-points) and 88 s (2,560 k-points) on 16 vCPUs.", "r²SCAN single point (6 atoms, 1,536 k-points, spin-polarised): 27 s on 16 vCPUs (AMD EPYC).", "Together these used 44 vCPU-minutes."]}}